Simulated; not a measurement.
{"formula": "Ca2MgSi2O7", "space_group": "P-42_1m", "property": "relaxed structure and formation energy", "method": {"name": "r²SCAN", "program": "dft", "known_error": "On oxides and halides in our tests, it missed measured formation enthalpies by 0.07 eV per atom and volumes by 1% on average. Its competing phases and elements may have used any of our builds. Put on one zero, their energies agreed within 0.13 meV per atom in nine of ten, but about one magnetic run in fifty ended in another state."}, "notes": ["A learned potential took the relaxation's first steps, and DFT finished it. No distortion of lower symmetry was looked for, except any that an order of spins or orbitals brings, so the crystal may be unstable against one.", "The hull is built from a list of measured and predicted phases of these elements, in the same method. Most of those were relaxed by a learned potential and then loosely by DFT, which in a few left the potential's cell as it was.", "A label such as O1 counts that element's sites, in the structure's order.", "The formation energy is relative to fcc Ca, hcp Mg, diamond Si and O₂ molecules.", "The relaxed crystal is itself among the listed phases, one from the Materials Project.", "The gap in r²SCAN is typically 20 to 30% too narrow, by our tests."], "values": {"formation_energy_eV_per_atom": -3.221, "energy_above_hull_meV_per_atom": 21, "cohesive_energy_eV_per_atom": 6.15, "band_gap_eV": 5.23, "gap_is_direct": false, "least_direct_gap_eV": 5.7, "density_g_per_cm3": 2.97, "volume_Å3_per_atom": 12.7, "magnetic_order": "none", "dimensions_of_bonding": 3, "is_polar": false, "nearest_neighbours_Å": {"Si–O": 1.6, "Mg–O": 1.92, "Ca–O": 2.4}, "neighbours": {"Ca": "8 O at 2.40 to 2.72 Å", "Mg": "4 O at 1.92 Å [MgO₄ tetrahedron]", "Si": "4 O (1 at 1.60, 2 at 1.62 and 1 at 1.66 Å) [SiO₄ tetrahedron, angles 102 to 117°]", "O1": "2 Si at 1.66 Å (139° apart) and 2 Ca at 2.45 Å", "O2": "1 Si at 1.60 Å and 3 Ca (1 at 2.45 and 2 at 2.72 Å)", "O3": "1 Si at 1.62 Å, 1 Mg at 1.92 Å and 2 Ca at 2.40 and 2.68 Å"}, "shortest_distances_of_other_pairs_Å": {"Ca–Si": 3.0, "Mg–Si": 3.04, "Si–Si": 3.12, "Ca–Ca": 3.72, "Ca–Mg": 3.82}, "lowest_mixture_of_other_formulas": [{"formula": "CaMgSiO4", "space_group": "Pnma", "share_of_atoms": 0.583, "formation_energy_eV_per_atom": -3.217, "structure_is_from": "the Materials Project"}, {"formula": "CaSiO3", "space_group": "P-1", "share_of_atoms": 0.417, "formation_energy_eV_per_atom": -3.277, "structure_is_from": "the Materials Project"}], "energy_above_that_mixture_meV_per_atom": 21}, "measured": ["The measured enthalpy of formation is −3.339 eV per atom, by solution calorimetry, taken here to be of the form with space group P-42_1m (quoted by Hemingway et al., The Canadian Mineralogist, 1986).", "The measured optical gap is about 7 eV, between 10 K and room temperature, from the excitation spectra of Eu²⁺, taken here to be of the form with space group P-42_1m (Hölsä et al., ECS Transactions, 2008).", "The measured bulk modulus is 93.5 GPa, in the unmodulated phase above about 2 GPa, by x-ray diffraction under pressure, on a powder (Merlini et al., American Mineralogist, 2009).", "The measured melting point is 1727 K (quoted by Kracek, Geological Survey Bulletin 1144-D, 1963).", "The measured heat capacity is 17.84 J/(K·mol of atoms), at 298 K (assessed by Robie and Hemingway, U.S. Geological Survey Bulletin 2131, 1995).", "The measured standard entropy is 17.71 J/(K·mol of atoms), at 298 K, by adiabatic calorimetry (Hemingway et al., The Canadian Mineralogist, 1986).", "The measured linear thermal expansion is 8.3 × 10⁻⁶/K, near room temperature, by x-ray diffraction, on a powder (Hemingway et al., The Canadian Mineralogist, 1986).", "The measured linear thermal expansion is 9.9 × 10⁻⁶/K, in the basal plane, near room temperature, by x-ray diffraction, on a powder (Hemingway et al., The Canadian Mineralogist, 1986).", "The measured static permittivity is 7.97, along c, at constant stress, by capacitance measurement, on a single crystal (Shannon et al., European Journal of Mineralogy, 1992).", "The measured static permittivity is 11.83, in the basal plane, at constant stress, by capacitance measurement, on a single crystal (Shannon et al., European Journal of Mineralogy, 1992).", "The measured refractive index is 1.64, for light polarised along c (quoted by Mindat).", "The measured refractive index is 1.632, for light polarised in the basal plane (quoted by Mindat).", "A measured enthalpy of formation is usually for about 298 K, and from the elements in their standard states. It includes zero-point motion and the heat that the compound and its elements take up from 0 K, which a calculated formation energy leaves out.", "Measured: density 2.944 g/cm³ (akermanite, X-ray).", "Measured: density 2.94 g/cm³ (akermanite, mineral specific gravity).", "Measured: density 2.9375 g/cm³ (melilite, 298 K, X-ray density).", "Measured: formation enthalpy -3865.6 kJ/mol (akermanite, 298 K, calorimetry).", "Measured: formation enthalpy -3877.2 kJ/mol, or -3.3487 eV/atom (akermanite, 298 K).", "Measured: formation enthalpy -3864.8 kJ/mol (akermanite, 298.15 K).", "Measured: optical gap 7.0 eV (roughly, between 10 K and room temperature, from the excitation spectra of Eu²⁺).", "Measured: volume 12.81 Å³/atom (300 K, diffraction).", "Measured: volume 12.81 Å³/atom (diffraction)."], "structure": {"cell": {"a": 7.821, "c": 4.984}, "sites": [["Ca", "4e", 0.1682, 0.6682, 0.4956], ["Mg", "2a", 0, 0, 0], ["Si", "4e", 0.3591, 0.8591, 0.0689], ["O", "2c", 0, 0.5, 0.8141], ["O", "4e", 0.3582, 0.8582, 0.7477], ["O", "8f", 0.0819, 0.1847, 0.7813]], "relaxed_in": "r²SCAN", "before_relaxation": {"source": "a calculated one from the Materials Project", "space_group": "P-42_1m", "cell": {"a": 7.908, "c": 5.053}, "sites": [["Ca", "4e", 0.1699, 0.6699, 0.4973], ["Mg", "2a", 0, 0, 0], ["Si", "4e", 0.3591, 0.8591, 0.0693], ["O", "2c", 0, 0.5, 0.8135], ["O", "4e", 0.3573, 0.8573, 0.7495], ["O", "8f", 0.082, 0.1848, 0.7809]]}}, "notes_on_the_results": {"notes": ["Through its 8 O, Ca shares a face with 1 Ca, edges with 4 Ca and 3 Si, and corners with 4 Mg and 3 Si. Through its 4 O, Mg shares corners with 8 Ca and 4 Si. Through its 4 O, Si shares edges with 3 Ca, and corners with 3 Ca, 2 Mg and 1 Si (Si–O–Si 139°).", "Another structure of this formula, one from the Materials Project in space group P2_1/c, lies 1 meV per atom below the crystal, which counts as a tie, and its volume is about 3% smaller.", "No moments survive from a start with parallel spins.", "The band gap is indirect, from Z to Γ. The least direct gap lies at Γ."]}, "run_times": {"relaxation_and_ground_state": ["The learned potential PET-MAD, first guess at the structure, which DFT may not use (24 atoms): 12 s on 4 vCPUs (Intel Xeon).", "r²SCAN single point, 2 runs (24 atoms): 24 s (45 k-points, spin-polarised) and 27 s (128 k-points) on 4 vCPUs (Intel Xeon).", "r²SCAN relaxation (24 atoms, 45 k-points, 5 steps): 21 s on 4 vCPUs (Intel Xeon 6975P-C).", "r²SCAN single point with band energies, 2 runs (24 atoms, 45 k-points): 25 s (bands at 13 k-points) and 33 s (bands at 43 k-points) on 4 vCPUs (Intel Xeon).", "Together these used 9.5 vCPU-minutes."]}}